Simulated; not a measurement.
{"formula": "NiPt(BO3)2", "space_group": "R-3", "property": "refractive index and optical absorption", "method": {"name": "r²SCAN+U by independent particles, moved to HSE06's gap, without excitons, local fields, phonons or spin–orbit coupling", "program": "dft", "known_error": "We have no test on magnets, and in our tests on 54 other crystals with direct gaps over 1.2 eV, it missed the refractive index measured below the gap by 3% on average."}, "notes": ["In a magnet one shift for all transitions is crude, and those within an ion's own shell, which colour many such crystals, are missing. If p, d or f levels of Pt form a band edge, spin–orbit coupling mixes them, which can brighten a weak or forbidden transition, though not one that parity forbids.", "The onsets share the error of HSE06's gap. In our tests on 44 magnetic insulators of 3d metals, HSE06 missed the measured gap, mostly an edge of absorption, by 0.7 eV on average, and was usually too wide.", "Coordinates of k are in the reciprocal axes of the conventional cell.", "The remaining notes are on the crystal's structure and ground state.", "In our tests on oxides of divalent Mn or Ni, the gap in r²SCAN with a U was mostly too narrow, by up to 1.8 eV.", "r²SCAN+U can choose the wrong magnetic order, or give one to a crystal that really has none."], "caution": "The crystal's structure or ground state is in some doubt; see the notes after the results.", "values": {"refractive_index_at_long_wavelengths": 2.15, "electronic_permittivity": 4.63, "refractive_index_at_589_nm": 2.22, "refractive_index_at_589_nm_by_polarisation": {"across c": 2.28, "along c": 2.1}, "birefringence_at_long_wavelengths": 0.162, "birefringence_at_589_nm": 0.185, "abbe_number": 21, "onset_of_direct_absorption_at_1_per_μm_eV": 4.03, "onset_above_band_gap_eV": 0.13, "onset_of_direct_absorption_at_10_per_μm_eV": 4.25, "direct_absorption_at_589_nm_per_μm": 0, "efficiency_of_an_ideal_solar_cell_0.5_μm_thick_by_direct_absorption_percent": 0.0}, "structure": {"cell": {"a": 4.649, "c": 14.558}, "sites": [["Ni", "3a", 0, 0, 0], ["Pt", "3b", 0, 0, 0.5], ["B", "6c", 0, 0, 0.2459], ["O", "18f", 0.0033, 0.2971, 0.2478]], "relaxed_in": "r²SCAN+U (U = 2.4 eV on Ni)", "starting_structure": "a guess, made by putting other elements into another crystal's structure, and relaxing or resizing it with learned potentials"}, "ground_state": {"method": "r²SCAN+U", "program": "dft", "energy_above_hull_meV_per_atom": 0, "magnetic_order": "ferromagnetic", "kind_of_order_is_decided_in_this_method": false}, "notes_on_the_results": {"notes": ["Every transition is moved up by 1.29 eV, which makes the least direct gap 3.99 eV, as in HSE06. The band gap in HSE06 is 3.90 eV, and without phonons nothing is absorbed between the two.", "The transition across r²SCAN+U's least direct gap, at the zone-boundary point k = (0, 0.5, 1), is forbidden or nearly so: its Kane energy 2|p|²/m is under 0.01 eV. The first transition at that point whose mean Kane energy is 1 eV or more lies 1.39 eV higher.", "The polarisations' onsets lie close together: their spread, from where one reaches 1 per μm to where all do, is 0.03 eV.", "Up to 11 eV, the mean ε₂, smoothed by 0.1 eV, has peaks of 5.2 at 4.9 eV, 4.2 at 5.4 eV and 4.8 at 7.3 eV.", "The remaining notes are on the crystal's structure and ground state.", "The magnetic order is undecided, since the lowest states are too close to rank with confidence.", "The gap depends on the order: in r²SCAN+U and on the same k-points, another state, with opposed spins and no net moment, has a gap that is 0.05 eV wider."]}, "run_times": {"this_property": ["HSE06 single point with band energies (10 atoms, 81 k-points, bands at 5 k-points, spin-polarised): 21 s on 16 vCPUs (AMD EPYC).", "r²SCAN+U single point with independent-particle optics (10 atoms, 448 k-points, 74 bands, k·p interpolation between the k-points, spin-polarised): 64 s on 4 vCPUs (AMD EPYC).", "r²SCAN+U single point with independent-particle optics (10 atoms, 448 k-points, 1 k-point for the optics, 25 empty bands, spin-polarised): 51 s on 4 vCPUs (AMD EPYC).", "Together these used 13 vCPU-minutes."]}}